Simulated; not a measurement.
{"formula": "Sr7Sn(BO3)6", "space_group": "R-3", "property": "relaxed structure and formation energy", "method": {"name": "r²SCAN", "program": "dft", "known_error": "On oxides and halides in our tests, it missed measured formation enthalpies by 0.07 eV per atom and volumes by 1% on average. Its competing phases and elements may have used any of our builds. Put on one zero, their energies agreed within 0.13 meV per atom in nine of ten, but about one magnetic run in fifty ended in another state."}, "notes": ["A learned potential took the relaxation's first steps, and DFT finished it. No distortion of lower symmetry was looked for, except any that an order of spins or orbitals brings, so the crystal may be unstable against one.", "The values with spin–orbit coupling rest on a further run, with no atom moved. All the others leave it out.", "The hull is built from a list of measured and predicted phases of these elements, in the same method. Most of those were relaxed by a learned potential and then loosely by DFT, which in a few left the potential's cell as it was.", "A label such as Sr1 counts that element's sites, in the structure's order.", "Our list of phases has no other structure of this formula, so none was compared.", "The gap in r²SCAN is typically 20 to 30% too narrow, by our tests."], "values": {"formation_energy_eV_per_atom": -2.954, "energy_above_hull_meV_per_atom": 0, "cohesive_energy_eV_per_atom": 6.21, "band_gap_eV": 4.57, "gap_is_direct": false, "least_direct_gap_eV": 4.63, "density_g_per_cm3": 4.34, "volume_Å3_per_atom": 12.98, "magnetic_order": "none", "formation_energy_with_spin_orbit_eV_per_atom": -2.954, "band_gap_with_spin_orbit_eV": 4.58, "least_direct_gap_with_spin_orbit_eV": 4.64, "dimensions_of_bonding": 3, "is_polar": false, "nearest_neighbours_Å": {"B–O": 1.36, "Sn–O": 2.06, "Sr–O": 2.49}, "neighbours": {"Sr1": "6 O at 2.50 Å [SrO₆ octahedron, angles 85 to 95°]", "Sr2": "8 O at 2.49 to 2.94 Å [1 more O at 3.12 Å]", "Sn": "6 O at 2.06 Å [SnO₆ octahedron, angles 82 to 98°]", "B": "3 O (2 at 1.36 and 1 at 1.41 Å)", "O1": "1 B at 1.36 Å and 4 Sr at 2.55 to 2.94 Å", "O2": "1 B at 1.41 Å, 1 Sn at 2.06 Å (B–O–Sn 134°) and 2 Sr at 2.62 and 2.78 Å", "O3": "1 B at 1.36 Å and 3 Sr (1 at 2.49, 1 at 2.50 and 1 at 2.58 Å)"}, "shortest_distances_of_other_pairs_Å": {"Sr–B": 3.0, "Sr–Sn": 3.54, "Sr–Sr": 3.88}, "lowest_mixture_of_other_formulas": [{"formula": "Sr3(BO3)2", "space_group": "R-3c", "share_of_atoms": 0.688, "formation_energy_eV_per_atom": -3.097, "structure_is_from": "the Materials Project"}, {"formula": "SrSn(BO3)2", "space_group": "R-3", "share_of_atoms": 0.312, "formation_energy_eV_per_atom": -2.624, "structure_is_from": "the Materials Project"}], "energy_above_that_mixture_meV_per_atom": -5}, "structure": {"cell": {"a": 12.474, "c": 9.245}, "sites": [["Sr", "3a", 0, 0, 0], ["Sr", "18f", 0.0349, 0.4643, 0.3068], ["Sn", "3b", 0, 0, 0.5], ["B", "18f", 0.0561, 0.1953, 0.2453], ["O", "18f", 0.0047, 0.2609, 0.191], ["O", "18f", 0.0294, 0.1559, 0.3903], ["O", "18f", 0.0363, 0.8644, 0.1684]], "relaxed_in": "r²SCAN", "before_relaxation": {"source": "a calculated one from the Materials Cloud three-dimensional crystals database, as copied in the data set Massive Atomic Diversity", "space_group": "R-3", "cell": {"a": 12.39, "c": 9.197}, "sites": [["Sr", "3a", 0, 0, 0], ["Sr", "18f", 0.0339, 0.4637, 0.3057], ["Sn", "3b", 0, 0, 0.5], ["B", "18f", 0.0561, 0.1952, 0.2445], ["O", "18f", 0.006, 0.2626, 0.1877], ["O", "18f", 0.0284, 0.1576, 0.3911], ["O", "18f", 0.0339, 0.8637, 0.1687]]}}, "notes_on_the_results": {"notes": ["Through its 6 O, Sr1 shares corners with 12 Sr (Sr–O–Sr 108 to 134°) and 6 B. Through its 8 O, Sr2 shares edges with 7 Sr, 1 Sn and 2 B, and corners with 4 Sr and 4 B. Through its 6 O, Sn shares edges with 6 Sr, and corners with 6 B. Through its 3 O, B shares edges with 2 Sr, and corners with 5 Sr and 1 Sn.", "The formation energy is relative to fcc Sr (ferromagnetic in r²SCAN, unlike the real metal; the moments lower that metal by about 8 meV per Sr atom), grey Sn, α-rhombohedral B and O₂ molecules.", "The relaxed crystal is itself among the listed phases, one built by analogy with a form of Ba₇SnB₆O₁₈.", "No moments survive from a start with parallel spins.", "The band gap is indirect, from a point near k = (0.34, 0.35, 0.23) to Γ. The least direct gap lies at Γ. Here k is in the reciprocal axes of the conventional cell."]}, "run_times": {"relaxation_and_ground_state": ["The learned potential PET-MAD, first guess at the structure, which DFT may not use (32 atoms): 9 s on 4 vCPUs (AMD EPYC).", "r²SCAN single point, 2 runs (32 atoms): 9 s (3×3×3 k-mesh, spin-polarised) and 11 s (100 k-points) on 16 vCPUs (AMD EPYC).", "r²SCAN single point (32 atoms, 3×3×3 k-mesh): 10 s on 4 vCPUs (AMD EPYC).", "r²SCAN relaxation (32 atoms, 3×3×3 k-mesh, 6 steps): 8 s on 16 vCPUs (AMD EPYC).", "r²SCAN single point with band energies, 3 runs (32 atoms, 3×3×3 k-mesh): from 8 s (bands at 19 k-points) to 10 s (bands at 51 k-points) on 16 vCPUs (AMD EPYC), summing to 27 s.", "r²SCAN+SOC single point with band energies (32 atoms, 3×3×3 k-mesh, bands at 10 k-points): 19 s on 16 vCPUs (AMD EPYC).", "Together these used 21 vCPU-minutes."]}}